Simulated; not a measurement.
{"formula": "Y2Rh5Ge2Bi", "space_group": "P4/mbm", "property": "Bader charges", "method": {"name": "r²SCAN, with Bader's analysis of the density", "program": "our DFT code", "known_error": "In our tests on over 100 crystals, our DFT code's and VASP's mean charges of an element differed by 0.01 e in the median, and by about 0.3 e at most, in perchlorates, where our DFT code's match a calculation with all the electrons."}, "notes": ["A Bader charge is not an oxidation state: in a salt it's usually smaller, and in an alloy it also counts how the atoms share the space.", "Our own script averages the atoms' charges, and gives any maximum of the density on a bond between two like atoms of a non-metal or metalloid to those atoms.", "Electrons between the atoms, as in an electride, count as an atom's unless the density has a maximum there.", "The values leave out spin–orbit coupling."], "values": {"mean_charges_e": {"Y": 1.76, "Rh": -0.76, "Ge": 0.06, "Bi": 0.15}, "mean_basin_volumes_Å3": {"Y": 14.5, "Rh": 19.6, "Ge": 13.7, "Bi": 22.6}}, "structure": {"cell": {"a": 9.858, "c": 3.641}, "sites": [["Y", "4g", 0.1761, 0.6761, 0], ["Rh", "2c", 0, 0.5, 0.5], ["Rh", "8j", 0.0691, 0.2176, 0.5], ["Ge", "4g", 0.3794, 0.8794, 0], ["Bi", "2a", 0, 0, 0]], "relaxed_in": "r²SCAN", "starting_structure": "a calculated one from the Alexandria database"}, "ground_state": {"method": "r²SCAN", "program": "our DFT code", "energy_above_hull_meV_per_atom": 56, "magnetic_order": "none"}, "run_times": {"this_property": ["Our DFT code, r²SCAN single point with Bader charges (20 atoms, 252 k-points): 29 s on 16 vCPUs (Intel Xeon)."]}}